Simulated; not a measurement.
{"formula": "Rb2LiDyCl6", "space_group": "P2_1/c", "property": "band gap", "method": {"name": "HSE06, without phonons or spin–orbit coupling", "program": "our DFT code"}, "notes": ["Real 4f levels can lie within the gap, and absorb light below it.", "The remaining notes are on the crystal's structure and ground state.", "Dy is calculated as trivalent, with its 4f electrons held in the core, so their moment and levels are left out. Its PAW file is pslibrary's, regenerated with an added f projector that was set by agreement with VASP."], "structure": {"cell": {"a": 7.22, "b": 7.216, "c": 12.558, "beta": 124.98}, "sites": [["Rb", "4e", 0.2455, 0.0209, 0.7494], ["Li", "2a", 0, 0, 0], ["Dy", "2d", 0.5, 0, 0.5], ["Cl", "4e", 0.1981, 0.2246, 0.4808], ["Cl", "4e", 0.2575, 0.7169, 0.4819], ["Cl", "4e", 0.2838, 0.0011, 0.2471]], "relaxed_in": "r²SCAN+rVV10", "starting_structure": "a calculated one from the Alexandria database"}, "values": {"band_gap_eV": 6.55, "gap_type": "direct", "valence_top_at": "Γ", "conduction_bottom_at": "Γ", "least_direct_gap_eV": 6.55}, "ground_state": {"method": "r²SCAN+rVV10", "program": "our DFT code", "energy_above_hull_meV_per_atom": 0, "band_gap_eV": 5.66, "magnetic_order_without_4f_moments": "none"}, "notes_on_the_results": {"on_the_method": {"known_error": "In our tests on 19 halides to which it gave over 6 eV, HSE06 was 2 eV narrower than the measured gap on average."}}, "run_times": {"this_property": ["Our DFT code, HSE06 single point with band energies (20 atoms, 12 k-points, bands at 8 k-points): 4.1 min on 16 vCPUs (Intel Xeon)."]}}